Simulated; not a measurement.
{"property": "capture of carriers at a defect's level", "host": "4H-SiC", "formula": "SiC", "space_group": "P6_3mc", "defect": "an interstitial Co", "symbol": "Co_i", "level": "(+1/0)", "method": "Every value is calculated by DFT, and not measured, in our plane-wave PAW DFT code. Each is under its method's name: the screened hybrid HSE06; DD-r²SCAN, which is r²SCAN with a share of 1/ε∞ = 0.151 of unscreened exact exchange; the middle-range hybrid HISS; or plain r²SCAN, whose gap is too narrow. The cell has 160 sites, on r²SCAN's lattice, with a shifted 2×2×2 k-mesh and smooth cutoffs centred on 390 eV (HSE06 and HISS) and 510 eV (DD-r²SCAN and r²SCAN). Each charge's start came from a search of many sites, shapes and spins in r²SCAN and HSE06. HSE06 relaxed those starts. To find two states that a downhill path joins, one charge's structure is then given the other charge and relaxed. Each method relaxed both states at those spins, and followed each along the line through the minima, with closed shells kept unpolarised. Lower electronic states were searched for at both minima's structures, and not at the other points. The points take a looser SCF tolerance than the default, which moved a test's energy by under 0.2 meV. Where the carrier leaves its orbital on the defect, the difference of the two curves is extended as a straight line. Levels have Kumagai and Oba's correction (Phys. Rev. B 89, 195205), and count from that method's own band edges. The ions beyond the cell are added, as a second vibration that a point charge displaces, to the relaxation energies, Huang–Rhys factors, light, barriers and cross-sections. Cross-sections follow Alkauskas, Yan and Van de Walle (Phys. Rev. B 90, 075202), on each method's anharmonic curves. All take HSE06's electron–phonon coupling with the bands within 26 meV of the edge, uncorrected for the cell's charge, and a point charge's Sommerfeld factor at HSE06's harmonic mean mass. That analysis is by our own code. There is no spin–orbit coupling, dispersion term, vibrational entropy or narrowing of the gap by vibrations.", "lab_check": {"result": "This kind missed most of the marks that were set before it was compared with measurements. Only its levels passed. The figures are HSE06's, mostly for Si, Ge and GaN, and no gate oxide or silicon nitride was checked.", "levels": "Passed in HSE06 and DD-r²SCAN, and missed in the other two. 55 of 57 were found, and missed by 0.13 eV on average (10% of the gap), and by up to 0.67. DD-r²SCAN's missed by 0.13, HISS's by 0.18 and r²SCAN's by 0.28. Differences within a host missed by 0.14 eV, which is 90% of their mean size, though those over 0.2 eV had the right sign in 93% of pairs. The only three in oxides (Ga₂O₃ and ZnO) were all about 0.4 eV too shallow (34 to 71% of their depth). HSE06's gaps of GaN and AlN are 8% too narrow, and the other hybrids' 5 to 16% too wide. Oxides' gaps may be further off.", "relaxation_energies": "Missed. 20 were too large by 0.17 eV on average (53% of the measured mean), as an offset and not a factor, and the other hybrids' were larger still. In GaN about 0.07 eV of that comes from how the measured ones are defined. Changes within a host were good to 28%, and those over 0.1 eV had the right sign in 96% of pairs. Ten phonon energies were 37% too low, largely as they leave out the ions beyond the cell.", "light": "Missed. All 16 energies were too low, by 0.45 eV on average (17%; DD-r²SCAN's missed by 12% and HISS's by 11%) and by up to 1.3 in ZnO, though changes over 0.2 eV within a host all had the right sign. Ten widths in GaN were within 11% on average, but their order was unreliable.", "cross_sections": "Missed badly. 30 of 44 got a value. The 16 that release under three times their relaxation energy were off by a median factor of 10, and by up to 10⁵. The other 14 were off by a median factor of about 6,000, and by up to 10¹⁰ or more, nearly all too low, as were all 7 at attractive centres.", "barriers": "Missed. The cross-sections' own had a value for only 11, which missed by 0.02 eV on average, or as much as their size. Of the 16 classical barriers on the curves, 8 were under 0.1 eV, and the rest were 0.12 to 2.3 eV. So a high barrier or a small cross-section here doesn't show that the real capture is slow."}, "known_error": "A random sample, of 69 levels of 25 defects, was repeated in HSE06 in a cell about twice as large, at one k-point. In gaps over 2 eV the levels moved by 0.3% of the gap on average, the relaxation energies by 1.5% of their mean and the barriers by 5% of theirs. In narrower gaps those were 1.3%, 7% and 27%, the last mostly in a few cases. Cross-sections typically moved under twofold, but at worst by over 10⁵ (in Ge). By the later, fuller set of those repeats, about one in nine distances between the minima, and one in seven Huang–Rhys factors, moved by 10% or more. Searching 26 crossings in all coordinates changed their barriers by about 20% of their mean, and lowered 5 by over 0.1 eV. In a small cell, VASP's HSE06 repeated 172 sums of the two relaxation energies to 0.3% of their mean in the wider gaps, and to 0.5% in the narrower. In one more it ended in another electronic state, and was 55% higher. A barrier that rests on an extended curve is rough. Searching 47 defects again, with three times the random moves, found a state that was over 0.1 eV lower at 5 of their 154 stable charges (3%), all in oxides.", "definitions": "Q is the mass-weighted distance along the straight line from the higher charge's minimum (x = 0) to the lower's (x = 1). A charge's relaxation energy is its energy at the other's structure above its own minimum. Its phonon energy is from the cell's curvature along Q about that minimum, and its Huang–Rhys factor counts the phonons in its relaxation. A barrier on the curves is the least classical energy at which the two states meet, with the carrier at its band's edge. Tunnelling or a crossing off the line can make a real activation energy far lower, and a repulsive centre's field adds to it. Marcus's is (released − λ)²/4λ, for the mean relaxation energy λ, where the two are within twofold. A capture is inverted if it releases more than the final charge's relaxation energy. Light's energies are vertical ones, between the level and that band's edge. They're given where they lie in the gap and both charges keep the carrier on the defect, and don't show that it glows. A width is at half height, for a Gaussian. It takes one vibration along the line for all those in the cell, and so is narrower than they would give wherever soft and stiff ones both take part. A cross-section is for direct capture by many phonons alone, into one final structure, and is the coefficient over √(3kT/m), with the density-of-states mass. It leaves out capture through excited or hydrogen-like states, other vibrations, Auger capture and light, so a real one can be far larger. The carrier is taken to be in its band, though many oxides trap holes by themselves. A host's atom between the sites, with an empty site beside it, has sometimes just swung aside by about 1 Å, with its bonds whole. A small v is a vacancy.", "notes_with_values_in_HSE06_unless_they_name_another_method": ["Some of these results are doubtful; see the notes after them."], "band_gap_eV": {"HSE06": 3.14, "DD-r²SCAN": 3.5, "HISS": 3.68, "r²SCAN": 2.61}, "level_above_valence_band_eV": {"HSE06": 1.54, "DD-r²SCAN": 1.72, "HISS": 1.96, "r²SCAN": 0.97}, "distance_between_the_minima_u½Å": {"HSE06": 2.05, "DD-r²SCAN": 1.86, "HISS": 1.98, "r²SCAN": 2.1}, "longest_move_of_an_atom_Å": {"HSE06": 0.23, "DD-r²SCAN": 0.2, "HISS": 0.22, "r²SCAN": 0.24}, "part_of_each_relaxation_energy_from_ions_beyond_the_cell_eV": 0.09, "states": [{"charge": 1, "net_spin_μB": 2, "structure_in_HSE06": "One Co lies between the sites, with 4 C at 1.81 to 2.03 Å and 6 Si at 2.23 to 2.38 Å.", "relaxation_energy_eV": {"HSE06": 0.47, "DD-r²SCAN": 0.46, "HISS": 0.51, "r²SCAN": 0.41}, "phonon_energy_meV": {"HSE06": 32, "DD-r²SCAN": 33, "HISS": 34, "r²SCAN": 30}, "Huang_Rhys_factor": {"HSE06": 12.0, "DD-r²SCAN": 12.0, "HISS": 13.0, "r²SCAN": 12.0}}, {"charge": 0, "net_spin_μB": 1, "structure_in_HSE06": "One Co lies between the sites, with 4 C at 1.96 to 2.02 Å and 6 Si at 2.21 to 2.31 Å.", "relaxation_energy_eV": {"HSE06": 0.46, "DD-r²SCAN": 0.45, "HISS": 0.49, "r²SCAN": 0.43}, "phonon_energy_meV": {"HSE06": 32, "DD-r²SCAN": 34, "HISS": 34, "r²SCAN": 31}, "Huang_Rhys_factor": {"HSE06": 12.0, "DD-r²SCAN": 11.0, "HISS": 13.0, "r²SCAN": 12.0}}], "electron_capture": {"reaction": "Co_i(+1) + e⁻ → Co_i(0)", "centre": "attractive", "energy_released_eV": {"HSE06": 1.61, "DD-r²SCAN": 1.78, "HISS": 1.72, "r²SCAN": 1.64}, "barrier_rests_on_an_extended_curve_in": "HSE06, DD-r²SCAN and r²SCAN", "Marcus's_barrier_eV": {"HSE06": 0.71, "DD-r²SCAN": 0.97, "HISS": 0.76, "r²SCAN": 0.88}, "emitted_light_eV": {"HSE06": 1.15, "DD-r²SCAN": 1.34, "HISS": 1.24, "r²SCAN": 1.21}, "its_width_at_0_K_eV": {"HSE06": 0.34, "DD-r²SCAN": 0.34, "HISS": 0.35, "r²SCAN": 0.33}, "absorbed_light_that_frees_the_carrier_eV": {"HSE06": 2.07, "DD-r²SCAN": 2.25, "HISS": 2.23, "r²SCAN": 2.06}, "doubts_on_the_cross_section": "In HSE06 the capture releases over three times its relaxation energy, where one vibration gives far too little, and other routes usually take over. An attractive centre often captures much faster through its hydrogen-like states.", "direct_multiphonon_cross_section_at_300_K_cm²": {"HSE06": 5.6e-21, "DD-r²SCAN": 1.6e-22, "HISS": 1.6e-21, "r²SCAN": 6.3e-22}, "its_range_among_the_hybrids_in_decades": 1.5, "in_HSE06": {"coupling_eV_per_u½Å": 0.017, "coupling_taken_at": "Co_i(+1)", "Sommerfeld_factor_at_300_K": 9.5, "coefficient_at_300_K_cm³_per_s": 1.1e-13, "cross_section_cm²": {"150 K": 2.4e-21, "450 K": 1.8e-20}, "its_activation_energy_near_300_K_eV": 0.06}}, "hole_capture": {"reaction": "Co_i(0) + h⁺ → Co_i(+1)", "centre": "neutral", "energy_released_eV": {"HSE06": 1.54, "DD-r²SCAN": 1.72, "HISS": 1.96, "r²SCAN": 0.97}, "barrier_rests_on_an_extended_curve_in": "HSE06, DD-r²SCAN and HISS", "Marcus's_barrier_eV": {"HSE06": 0.63, "DD-r²SCAN": 0.88, "HISS": 1.07, "r²SCAN": 0.18}, "emitted_light_eV": {"HSE06": 1.07, "DD-r²SCAN": 1.26, "HISS": 1.45, "r²SCAN": 0.55}, "its_width_at_0_K_eV": {"HSE06": 0.32, "DD-r²SCAN": 0.33, "HISS": 0.34, "r²SCAN": 0.3}, "absorbed_light_that_frees_the_carrier_eV": {"HSE06": 1.99, "DD-r²SCAN": 2.17, "HISS": 2.45, "r²SCAN": 1.39}, "doubts_on_the_cross_section": "In HSE06 the capture releases over three times its relaxation energy, where one vibration gives far too little, and other routes usually take over.", "direct_multiphonon_cross_section_at_300_K_cm²": {"HSE06": 2.8e-19, "DD-r²SCAN": 1.2e-20, "HISS": 3.1e-22, "r²SCAN": 8.9e-16}, "its_range_among_the_hybrids_in_decades": 3.0, "in_HSE06": {"coupling_eV_per_u½Å": 0.081, "coupling_taken_at": "Co_i(+1)", "Sommerfeld_factor_at_300_K": 1.0, "coefficient_at_300_K_cm³_per_s": 2.6e-12, "cross_section_cm²": {"150 K": 1.6e-19, "450 K": 6.9e-19}, "its_activation_energy_near_300_K_eV": 0.04}}, "agreement_between_methods": {"the_level_lies": {"in the gap's lower half": "HSE06, DD-r²SCAN and r²SCAN", "in the gap's upper half": "HISS"}, "the_lower_barrier_on_the_curves_is": {"the electron's": "HSE06 and HISS", "neither, within 0.05 eV or both too high": "DD-r²SCAN", "the hole's": "r²SCAN"}, "the_electron's_capture_is": {"inverted": "HSE06, DD-r²SCAN, HISS and r²SCAN"}, "the_hole's_capture_is": {"inverted": "HSE06, DD-r²SCAN, HISS and r²SCAN"}, "range_of_λ_among_the_hybrids_as_percent_of_its_mean": 9}, "atoms_in_HSE06": {"orbital_that_takes_the_carrier": "By Löwdin's projections at x = 0.5 and one k-point, which can make like atoms differ, it has 62% on Co1 (mostly d) and 10% on C1 (mostly p), and 2% on the half of the atoms that is furthest from the defect.", "bonds_and_near_distances_that_change_most_Å_from_+1_to_0": ["C1–Co1 1.812 → 2.017", "Si6–Co1 2.381 → 2.212", "Si5–Co1 2.377 → 2.214", "Si4–Co1 2.376 → 2.260", "Si3–C1 2.054 → 1.945", "C1–Si1 2.052 → 1.945"], "columns": "atom | place at x = 0, in Å from the defect's middle | move to x = 1, in Å | moments at x = 0 and 1, in μB | Bader charges likewise", "nearest_atoms": ["Co1 | 0.00 0.00 0.00 | 0.00 0.02 0.23 | 1.48 0.84 | 0.25 -0.11", "C1 | 0.00 0.00 -1.81 | 0.00 -0.03 0.02 | 0.21 0.02 | -2.50 -2.77", "C2 | -1.59 -0.92 0.85 | -0.01 -0.04 -0.04 | 0.02 0.04 | -2.77 -2.74", "C3 | 0.00 1.84 0.85 | 0.00 0.06 -0.01 | 0.02 0.00 | -2.77 -2.80", "C4 | 1.60 -0.92 0.85 | 0.01 -0.04 -0.04 | 0.02 0.04 | -2.77 -2.74", "Si1 | 1.67 -0.96 -1.12 | -0.07 0.04 -0.02 | 0.02 0.00 | 2.79 2.83", "Si2 | 0.00 1.93 -1.12 | 0.00 -0.09 0.01 | 0.02 0.01 | 2.79 2.81", "Si3 | -1.67 -0.96 -1.12 | 0.07 0.04 -0.02 | 0.02 0.00 | 2.79 2.83", "Si4 | 0.00 -1.85 1.50 | 0.00 0.00 0.00 | 0.01 0.00 | 2.83 2.80", "Si5 | -1.60 0.93 1.49 | 0.03 0.01 -0.01 | 0.01 0.01 | 2.83 2.78", "Si6 | 1.60 0.93 1.50 | -0.03 0.02 -0.01 | 0.01 0.01 | 2.83 2.78"]}, "curves_in_HSE06": {"columns": "x | Q in u½Å | the cell's energy in eV above its own minimum, of Co_i(+1) | of Co_i(0). Brackets mark a point that the curve leaves out, as one charge's electrons are changing their state there or before it, and a dash one that wasn't obtained.", "points": ["-1.69 | -3.47 | 2.635 | –", "-1.32 | -2.70 | 1.437 | –", "-0.94 | -1.93 | 0.644 | (1.805)", "-0.56 | -1.15 | 0.200 | 1.055", "0.00 | 0.00 | 0.000 | 0.367", "0.25 | 0.51 | 0.029 | 0.200", "0.50 | 1.02 | 0.107 | 0.095", "0.75 | 1.54 | 0.222 | 0.028", "1.00 | 2.05 | 0.377 | 0.000", "1.59 | 3.25 | (0.944) | 0.215", "1.96 | 4.02 | – | 0.620", "2.40 | 4.92 | – | 1.419", "2.85 | 5.84 | – | 2.619"]}, "host_crystal": {"primitive_cell_Å": ["3.0779 0.0000 0.0000", "-1.5390 2.6655 0.0000", "0.0000 0.0000 10.0772"], "supercell_matrix": [[0, 4, 0], [2, -1, -1], [-5, -2, 0]], "nearest_image_Å": 12.3, "means_over_directions_in_r²SCAN": {"optical_permittivity": 6.64, "static_permittivity": 10.0, "mean_longitudinal_optical_phonon_meV": 121}, "masses_of_one_band_and_valley_in_HSE06": {"electron": {"density_of_states": 0.35, "harmonic_mean": 0.34}, "hole": {"density_of_states": 1.6, "harmonic_mean": 0.68}}}, "notes_on_the_results": {"notes_with_values_in_HSE06_unless_they_name_another_method": ["This Co_i(+1) lies 0.51 eV above the lowest that was found at that charge, and so is metastable. The level between the two charges' lowest states is at 2.05 eV from the valence band's edge.", "Co_i(0) is never the lowest charge (a negative U), by at least 0.00 eV: +1 and -1 are equal at 2.05 eV from the valence band's edge."]}, "run_times": ["HSE06 relaxation and search for lower electronic states in our DFT code, 4 runs (161 atoms): 23 to 64 s each on one H100.", "HSE06 in our DFT code: both charges' relaxations, the points of both curves, and the searches for lower electronic states (161 atoms): 290 s on one H100.", "HSE06 relaxation of the perfect supercell, and band edges in the primitive cell, in our DFT code (160 atoms): 12 s on one H200.", "HSE06 electron–phonon couplings with the band edges in our DFT code (161 atoms): 85 s on one H100.", "DD-r²SCAN in our DFT code: both charges' relaxations, the points of both curves, and the searches for lower electronic states (161 atoms): 481 s on one H100.", "DD-r²SCAN relaxation of the perfect supercell, and band edges in the primitive cell, in our DFT code (160 atoms): 15 s on one H200.", "HISS in our DFT code: both charges' relaxations, the points of both curves, and the searches for lower electronic states (161 atoms): 358 s on one H100.", "HISS relaxation of the perfect supercell, and band edges in the primitive cell, in our DFT code (160 atoms): 33 s on one H200.", "r²SCAN in our DFT code: both charges' relaxations, the points of both curves, and the searches for lower electronic states (161 atoms): 2,192 s on 32 vCPUs (AMD EPYC 9755).", "r²SCAN relaxation of the perfect supercell, and band edges in the primitive cell, in our DFT code (160 atoms): 17 s on 32 vCPUs (AMD EPYC)."]}